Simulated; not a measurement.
{"formula": "P", "space_group": "Cmce", "property": "Seebeck coefficient against doping and temperature", "of": {"carriers": "electrons"}, "method": {"name": "Boltzmann equation at a constant relaxation time, on HSE06's bands with spin–orbit coupling, as our own script fitted them to its levels and r²SCAN's", "program": "The DFT code and BoltzTraP2 26.3.1", "known_error": "In our tests on five undoped semimetals at 300 K, it had the wrong sign in two, and missed the measured coefficients by 8 to 79 μV/K, while it gave another, Fe₂VAl, a false gap of about 1 eV. In our tests on 16 doped crystals with gaps under 1 eV in r²SCAN, it missed 66 measured coefficients by 20 μV/K in the median, and nine in ten by under 70."}, "notes": ["BoltzTraP2 interpolated the bands from 344 k-points that symmetry leaves distinct, and misses further points near the edges by about 1 meV.", "Each mass is that of one parabolic band with as many electrons and the same conductivity or Seebeck coefficient. Those are of the electrons alone, and count the undoped crystal's own among them.", "The values without an axis are for grains of all orientations side by side.", "While one sign of carrier conducts, the coefficient depends on how the relaxation time changes with energy, and not on its length. The second set of values has scattering in proportion to the density of states, which in doped crystals missed measurements by more, nearly always falling short, and sometimes had the wrong sign.", "Doping only moves the Fermi level in the static crystal's bands, which is crude at 10²¹ per cm³. Phonon drag and polarons are left out, and whether the crystal can be so doped or so heated isn't calculated."], "caution": "Some of these results are doubtful; see the notes after them.", "values": {"net_doping_per_cm3": [1e+18, 1e+19, 1e+20, 1e+21], "seebeck_coefficient_microvolt_per_K": {"300 K": [-340, -164, -94, -41], "600 K": [-412, -301, -168, -75], "900 K": [-126, -349, -230, -106]}, "seebeck_coefficient_with_scattering_by_density_of_states_microvolt_per_K": {"300 K": [-275, -103, -2, 9], "600 K": [-300, -183, -45, -1], "900 K": [25, -191, -93, -15]}, "seebeck_coefficient_by_axis_microvolt_per_K": {"a": {"300 K": [-371, -205, -143, -46], "600 K": [-499, -390, -221, -79], "900 K": [-236, -425, -274, -110]}, "b": {"300 K": [-346, -167, -80, -30], "600 K": [-425, -287, -149, -59], "900 K": [-176, -338, -207, -87]}, "c": {"300 K": [-331, -156, -91, -45], "600 K": [-382, -292, -165, -83], "900 K": [-63, -332, -231, -115]}}, "conductivity_over_relaxation_time_1e18_per_ohm_m_s": {"300 K": [0.13, 1.2, 9.6, 74], "600 K": [0.12, 1.0, 9.1, 70], "900 K": [0.45, 1.0, 8.4, 64]}, "conductivity_over_relaxation_time_by_axis_1e18_per_ohm_m_s": {"a": {"300 K": [0.024, 0.24, 4.1, 56], "600 K": [0.039, 0.36, 4.6, 52], "900 K": [0.19, 0.47, 4.7, 47]}, "b": {"300 K": [0.16, 1.6, 12, 67], "600 K": [0.15, 1.3, 11, 62], "900 K": [0.46, 1.1, 9.0, 56]}, "c": {"300 K": [0.2, 1.8, 13, 99], "600 K": [0.18, 1.5, 12, 95], "900 K": [0.69, 1.4, 11, 89]}}, "undoped_seebeck_coefficient_microvolt_per_K": {"300 K": -54, "600 K": -43, "900 K": -47}, "undoped_seebeck_coefficient_with_scattering_by_density_of_states_microvolt_per_K": {"300 K": -108, "600 K": 18, "900 K": 80}, "undoped_seebeck_coefficient_by_axis_microvolt_per_K": {"a": {"300 K": 118, "600 K": -87, "900 K": -154}, "b": {"300 K": -284, "600 K": -158, "900 K": -104}, "c": {"300 K": 57, "600 K": 37, "900 K": 14}}, "undoped_conductivity_over_relaxation_time_1e18_per_ohm_m_s": {"300 K": 0.00039, "600 K": 0.059, "900 K": 0.44}, "undoped_conductivity_over_relaxation_time_by_axis_1e18_per_ohm_m_s": {"a": {"300 K": 8.9e-05, "600 K": 0.018, "900 K": 0.18}, "b": {"300 K": 0.0004, "600 K": 0.061, "900 K": 0.43}, "c": {"300 K": 0.00069, "600 K": 0.098, "900 K": 0.7}}, "undoped_carriers_of_each_sign_per_cm3": {"300 K": 1600000000000000.0, "600 K": 2.8e+17, "900 K": 2.4e+18}, "fermi_level_above_the_conduction_band_bottom_eV": {"300 K": [-0.03, 0.04, 0.18, 0.43], "600 K": [-0.14, -0.01, 0.15, 0.41], "900 K": [-0.2, -0.1, 0.1, 0.38]}, "conductivity_mass_in_electron_masses": {"300 K": [0.22, 0.23, 0.29, 0.38], "600 K": [0.26, 0.27, 0.31, 0.4], "900 K": [0.31, 0.31, 0.34, 0.44]}, "seebeck_mass_in_electron_masses": {"300 K": [0.3, 0.32, 0.72, 1.4], "600 K": [0.48, 0.52, 0.78, 1.3], "900 K": [0.73, 0.74, 0.9, 1.3]}, "highest_power_factor_over_relaxation_time_1e10_W_per_m_K2_s": {"300 K": 12, "600 K": 39, "900 K": 72}, "doping_at_that_power_factor_per_cm3": {"300 K": 1e+21, "600 K": 9e+20, "900 K": 8e+20}, "seebeck_coefficient_at_that_power_factor_microvolt_per_K": {"300 K": -41, "600 K": -77, "900 K": -114}, "with_a_coefficient_of_at_least_100_microvolt_per_K": {"highest_power_factor_over_relaxation_time_1e10_W_per_m_K2_s": {"300 K": 6.7, "600 K": 37}, "doping_at_that_power_factor_per_cm3": {"300 K": 7e+19, "600 K": 5e+20}, "seebeck_coefficient_at_that_power_factor_microvolt_per_K": {"300 K": -100, "600 K": -100}}, "gap_of_these_bands_eV": 0.41}, "structure": {"cell": {"a": 3.302, "b": 10.695, "c": 4.467}, "sites": [["P", "8f", 0, 0.0991, 0.0851]], "relaxed_in": "r²SCAN+rVV10", "starting_structure": "a measured one from the Crystallography Open Database"}, "ground_state": {"method": "r²SCAN+rVV10", "program": "dft", "energy_above_hull_meV_per_atom": 0, "magnetic_order": "none"}, "notes_on_the_results": {"notes": ["The bands are r²SCAN's, corrected by a fit to HSE06's own levels at 98 k-points. Near the edges the fit misses a point that is left out of it by about 4 meV, on average.", "The bands have a gap of 0.41 eV, against next to no gap or overlap in r²SCAN with spin–orbit coupling.", "Within 0.3 eV of their bottom, the conduction bands have minima at the zone-boundary point k = (0, 1, 0) (one valley) and at a point near k = (0.33, 0.59, 0) (4 valleys, 0.15 eV higher). Here k is in the reciprocal axes of the conventional cell. Valleys with a barrier of under 15 meV between them count as one.", "If the real crystal has a gap, even HSE06 may leave it too narrow or closed, since the structure was relaxed without one, which can move the bonds that set it.", "The undoped crystal's own electrons and holes change the coefficient by 10 μV/K or more up to 10¹⁸ per cm³ at 600 K and up to 10¹⁹ at 900 K, and the second set's often at heavier doping and lower temperature too. Those values hang on the gap, and on giving electrons and holes the same relaxation time.", "The undoped values hang on the gap, and the coefficient above all on the assumption that electrons and holes have the same relaxation time. At 600 and 900 K the two sets disagree even in its sign, so the bands alone don't settle it. At 300 K they hold only for a perfect crystal, since a real one's defects can outnumber so few carriers.", "The highest power factor is sought among the dopings of 10¹⁷ to 10²¹ per cm³ that give the coefficient the carriers' own sign, and leave the Fermi level within 0.5 eV of the gap. At 300 K it is still rising at one of those limits. At 300 and 600 K its coefficient is under 100 μV/K in size, so the carriers' own conduction of heat would leave a poor thermoelectric.", "The remaining notes are on the crystal's structure and ground state.", "The ground state's bands, in r²SCAN+rVV10, touch or overlap only slightly, and that functional can close a real gap."]}, "run_times": {"this_property": ["r²SCAN single point, 2 runs (4 atoms): 2 s (144 k-points) and 15 s (2,646 k-points) on 4 vCPUs.", "r²SCAN single point with band energies, 2 runs (4 atoms, 576 k-points): 4 s (bands at 4 k-points) and 12 s (bands at 429 k-points) on 4 vCPUs.", "r²SCAN single point with band energies (4 atoms, 576 k-points, bands at 1,475 k-points): 11 s on 16 vCPUs (Intel Xeon).", "r²SCAN+SOC single point with band energies, 8 runs (4 atoms, 648 k-points): from 5 s (bands at 7 k-points) to 13 s (bands at 132 k-points) on 16 vCPUs, summing to 66 s.", "Gaussian-process model of a hybrid's correction to the bands, 4 runs: 1 s each on 4 vCPUs (AMD EPYC), summing to 4 s.", "HSE06+SOC single point with band energies, 3 runs (4 atoms, 135 k-points, light settings): from 2.0 min (bands at 20 k-points) to 9.0 min (bands at 28 k-points) on 16 vCPUs, summing to 14 min.", "BoltzTraP2, band interpolation and Boltzmann transport (4 atoms, 4 bands, 344 irreducible k-points): 23 s on 4 vCPUs (AMD EPYC).", "BoltzTraP2, band interpolation and search for valleys (4 atoms, 4 bands, 344 irreducible k-points): 19 s on 4 vCPUs (AMD EPYC).", "Together these used 4.1 vCPU-hours."]}}